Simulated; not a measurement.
{"formula": "Mg2HfAl5", "space_group": "I4/mmm", "property": "Bader charges", "method": {"name": "r²SCAN, with Bader's analysis of the density", "program": "our DFT code", "known_error": "In our tests on over 100 crystals, our DFT code's and VASP's mean charges of an element differed by 0.01 e in the median, and by about 0.3 e at most, in perchlorates, where our DFT code's match a calculation with all the electrons."}, "notes": ["Sites are numbered by element in the order of the structure's list, and are given only where an element's atoms differ by 0.05 e or more.", "A Bader charge is not an oxidation state: in a salt it's usually smaller, and in an alloy it also counts how the atoms share the space.", "Our own script averages the atoms' charges, and gives any maximum of the density on a bond between two like atoms of a non-metal or metalloid to those atoms.", "Electrons between the atoms, as in an electride, count as an atom's unless the density has a maximum there.", "The values leave out spin–orbit coupling."], "values": {"mean_charges_e": {"Mg": 1.48, "Hf": 0.74, "Al": -0.74}, "charges_of_unlike_sites_e": {"Al1": -0.23, "Al2": -0.87}, "mean_basin_volumes_Å3": {"Mg": 6.7, "Hf": 17.2, "Al": 22.2}}, "structure": {"cell": {"a": 4.017, "c": 17.539}, "sites": [["Mg", "4e", 0, 0, 0.2504], ["Hf", "2a", 0, 0, 0], ["Al", "2b", 0, 0, 0.5], ["Al", "8g", 0, 0.5, 0.1209]], "relaxed_in": "r²SCAN", "starting_structure": "a calculated one from the Alexandria database"}, "ground_state": {"method": "r²SCAN", "program": "our DFT code", "energy_above_hull_meV_per_atom": 46, "magnetic_order": "none"}, "run_times": {"this_property": ["Our DFT code, r²SCAN single point with Bader charges (8 atoms, 576 k-points): 17 s on 4 vCPUs (AMD EPYC)."]}}